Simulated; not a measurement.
{"formula": "Ag3NSeO3", "space_group": "R3c", "property": "dielectric response", "method": {"name": "r²SCAN perturbation theory, at 0 K", "program": "dft"}, "notes": ["In our tests on crystals that have gaps under 1.5 eV and no Pb or Bi, the electronic permittivity was up to 40% off.", "The indices and the reflectance, at normal incidence, hold well below the gap and above the vibrations, and the polarisability is by Clausius and Mossotti's relation. A single permittivity is a mean over directions, and the single index and the reflectance follow from the mean electronic permittivity. The principal indices are listed lowest first, and the birefringence is their spread.", "Tensors have x along a and y in the plane of a and b, and a Born tensor is that of the atom at its site's listed position, with a row for each direction of the field.", "The listed frequencies are harmonic, at Γ and transverse, with each degenerate set given once. Stability away from Γ wasn't calculated.", "The static permittivity is for a cell that keeps its shape, so it leaves out any part from a piezoelectric strain.", "The remaining notes are on the crystal's structure and ground state.", "r²SCAN puts Cu's and Ag's filled d levels too high, so such a compound's gap is typically 0.8 to 1.5 eV too narrow, and can close."], "caution": "Some of these results are doubtful; see the notes after them.", "values": {"static_permittivity": 8.92, "electronic_permittivity": 5.13, "ionic_permittivity": 3.79, "refractive_index": 2.26, "principal_refractive_indices": [2.256, 2.256, 2.28], "birefringence": 0.023, "reflectance_below_the_gap": 0.15, "electronic_polarisability_Å3_per_formula_unit": 16.5, "static_permittivity_tensor": [[8.06, 0, 0], [0, 8.06, 0], [0, 0, 10.6]], "electronic_permittivity_tensor": [[5.09, 0, 0], [0, 5.09, 0], [0, 0, 5.2]], "born_charges_e": [{"site": "Ag", "mean": 1.11, "tensor": [[0.88, 0, -0.09], [-0.25, 1.36, -0.24], [-0.01, -0.34, 1.1]]}, {"site": "N", "mean": -1.61, "tensor": [[-1.28, 0.02, 0], [-0.02, -1.28, 0], [0, 0, -2.28]]}, {"site": "Se", "mean": 3.55, "tensor": [[3.11, -0.28, 0], [0.28, 3.11, 0], [0, 0, 4.43]]}, {"site": "O", "mean": -1.76, "tensor": [[-1.29, 0.34, 0.28], [0.26, -2.17, -0.63], [0.21, -0.66, -1.82]]}], "infrared_active_frequencies_cm-1": [47, 50, 57, 60, 65, 72, 80, 134, 147, 156, 230, 233, 294, 356, 389, 416, 495, 503, 734, 754, 756, 771], "permittivity_that_each_adds": [0.01, 0.02, 0.04, 0.08, 0.87, 0.04, 0.64, 0.0, 0.56, 0.25, 0.03, 0.03, 0.05, 0.33, 0.06, 0.0, 0.21, 0.05, 0.14, 0.09, 0.3, 0.0], "other_optical_frequencies_cm-1": [52, 63, 82, 180, 308, 366, 739, 758], "highest_polar_longitudinal_frequency_cm-1": 794}, "structure": {"cell": {"a": 8.462, "c": 11.555}, "sites": [["Ag", "18b", 0.0609, 0.2614, 0], ["N", "6a", 0, 0, 0.068], ["Se", "6a", 0, 0, 0.2174], ["O", "18b", 0.0733, 0.2086, 0.2726]], "relaxed_in": "r²SCAN", "starting_structure": "a measured one from the Crystallography Open Database"}, "ground_state": {"method": "r²SCAN", "program": "dft", "energy_above_hull_meV_per_atom": 327, "magnetic_order": "none"}, "notes_on_the_results": {"notes": ["The k-mesh may be coarse for the vibrations. It wasn't refined further, since a small error in their forces would change the static permittivity by under 4%.", "The least direct gap is only 1.05 eV in r²SCAN, whose gaps are usually too narrow, so the electronic permittivity and the figures that follow from it may be too large. In our tests r²SCAN's ε∞ was 7% above measurement in GaAs, but 29% in Cu₂O, whose band edge has d states.", "Of the 3.79 that the ions add to the mean permittivity, 0.87 comes from the vibration at 65 cm⁻¹ (kinetic energy 82% Ag), 0.64 from that at 80 cm⁻¹ (70% Ag, 16% Se and 11% O) and 0.56 from that at 147 cm⁻¹ (57% O, 30% Ag and 11% Se). The polar vibrations' mean frequency, weighted by what each adds and taken over inverse squares, is 100 cm⁻¹. That leaves out those under 60 cm⁻¹, which together add only 0.07.", "The lowest optical vibration's kinetic energy is 99% Ag, and the highest one's 79% O and 21% Se."], "on_the_method": {"known_error": "In our tests against measurements, in r²SCAN, electronic permittivities over 5, in transition metals' compounds, were typically 16% too high (12 crystals), and static ones under 20 in those compounds were 13% off (10, mostly measured at room temperature)."}}, "run_times": {"this_property": ["r²SCAN DFPT Γ-point phonons, permittivity and Born charges with their ground state (16 atoms, 108 k-points, 108-point k-mesh for the density and further k-points of its own for the field's response): 1.9 min on 16 vCPUs (AMD EPYC)."]}}